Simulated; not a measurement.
{"formula": "CaPaMo2O8", "space_group": "I-4", "property": "band gap and magnetic moments under pressure", "method": {"name": "r²SCAN+U (U = 2.7 eV on Mo), from cells of slightly less and more volume with the shape and atoms relaxed, at 0 K", "program": "dft", "known_error": "In our tests of r²SCAN on nine mostly stiff crystals without moments, the gap's dE/d ln V was on average 1.0 eV from the measured one and its dE/dP 7 meV per GPa, though a soft crystal's error per GPa can be many times that, and those tests say nothing of a magnet's slopes."}, "notes": ["The slopes leave out spin–orbit coupling, which can change them.", "The remaining notes are on the crystal's structure and ground state.", "Few compounds of Pa have been made, so a missing competing phase is likelier than usual.", "The gap in r²SCAN+U may be too narrow, but a U on Mo or W can also open a gap in a crystal that is really a metal.", "r²SCAN+U can choose the wrong magnetic order, or give one to a crystal that really has none."], "caution": "Some of these results are doubtful; see the notes after them.", "structure": {"cell": {"a": 5.202, "c": 10.913}, "sites": [["Ca", "2a", 0, 0, 0], ["Pa", "2c", 0, 0.5, 0.25], ["Mo", "2b", 0, 0, 0.5], ["Mo", "2d", 0, 0.5, 0.75], ["O", "8g", 0.1857, 0.2401, 0.4098], ["O", "8g", 0.2008, 0.7584, 0.8364]], "relaxed_in": "r²SCAN+U (U = 2.7 eV on Mo)", "starting_structure": "a calculated one from the Alexandria database"}, "values": {"gap_slope_with_pressure_meV_per_GPa": -14.0, "gap_slope_with_log_volume_eV": 1.5, "least_direct_gap_slope_with_log_volume_eV": 1.53, "log_moment_slope_with_log_volume": 0.03, "hydrostatic_bulk_modulus_GPa": 107}, "ground_state": {"method": "r²SCAN+U", "program": "dft", "energy_above_hull_meV_per_atom": 134, "band_gap_eV": 0.95, "band_gap_with_spin_orbit_eV": 0.93, "magnetic_order": "ferromagnetic"}, "notes_on_the_results": {"notes": ["With 2% less and more volume (steps of 0.02 in ln V), and the shape and atoms relaxed, in the same magnetic order, the pressure changes by +2.22 and −2.06 GPa, which is a bulk modulus of 107 GPa. Each 1% of volume changes a by 0.22% and c by 0.55%.", "The r²SCAN+U gap changes by −28 meV when squeezed and by +32 meV when stretched, so dE/d ln V is 1.50 eV and dE/dP is −14.0 meV per GPa.", "The least direct gap changes by −33 meV when squeezed and by +28 meV when stretched, so its dE/d ln V is 1.53 eV and its dE/dP is −14.3 meV per GPa.", "The integral of the spin density's size, which is 0.27 μB per atom, changes by −0.04% when squeezed and by +0.07% when stretched, so d ln m/d ln V is 0.03. The net moment doesn't change.", "A small strain leads to a lower energy, so the structure may be unstable, and these results are for it with its symmetry kept."]}, "run_times": {"this_property": ["r²SCAN+U relaxation in a fixed cell, 5 runs (12 atoms, 245 k-points, spin-polarised): from 41 s to 2.5 min (both of those: 3 steps) on 16 vCPUs (Intel Xeon), summing to 6.9 min.", "r²SCAN+U single point with band energies, 3 runs (12 atoms, 245 k-points, bands at 29 k-points, spin-polarised): 21 to 39 s each on 16 vCPUs (Intel Xeon), summing to 82 s.", "Together these used 2.2 vCPU-hours."]}}